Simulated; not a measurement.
{"formula": "Cu2ZnSnTe3Se", "space_group": "Cm", "property": "surface energy and work function", "of": {"face": "(0 0 1)", "terminations": ["half a plane of Cu, with 2 Te at 1.42 Å beneath it as cut", "half a plane of Cu, with TeSe at 1.29 Å beneath it as cut"]}, "method": {"name": "r²SCAN+rVV10 on a slab", "program": "dft", "known_error": "In our r²SCAN tests, work functions were 0.2 eV too low on average and up to 0.7 (37 faces of 16 crystals), and five elements' mean surface energies within 21% of measurement; compounds' are untested."}, "notes": ["The surface stress is rough: in our test on one face of a metal, it went from 0.8 to 1.9 N/m with the mesh and the thickness.", "The cut leaves half of one plane on each side, and a face that ends in a whole plane can have very different values.", "The cut breaks 8.4 Cu–Te (2.55 to 2.57 Å) and 2.8 Cu–Se (2.41 Å) bonds per nm², for the two new faces together.", "The slab's two sides differ, so its energy and stress are their means, and any pair of numbers is in the order of the terminations.", "The slab is bare and stoichiometric. A learned potential (PET-OMat) chose its cut and starting positions, from which r²SCAN+rVV10 relaxed it, with its middle held. A reconstruction may have been missed, and no other thickness was tried.", "The values leave out spin–orbit coupling.", "The remaining notes are on the crystal's structure and ground state.", "r²SCAN+rVV10 puts Cu's and Ag's filled d levels too high, so such a compound's gap is typically 0.6 to 1.1 eV too narrow, and can close."], "caution": "Some of these results are doubtful; see the notes after them.", "structure": {"cell": {"a": 8.444, "b": 8.486, "c": 7.312, "beta": 125.16}, "sites": [["Cu", "4b", 0, 0.2371, 0], ["Zn", "2a", 0.48, 0, 0.4782], ["Sn", "2a", 0.0043, 0, 0.483], ["Te", "2a", 0.5993, 0, 0.2122], ["Te", "4b", 0.1306, 0.2619, 0.7618], ["Se", "2a", 0.1218, 0, 0.2209]], "relaxed_in": "r²SCAN+rVV10", "starting_structure": "a calculated one from the Open Quantum Materials Database", "slab": {"atoms": 24, "thickness_A": 17.9, "surface_cell": {"a": 5.99, "b": 5.99, "gamma": 90.3}}}, "values": {"mean_surface_energy_J_per_m2": 0.46, "work_function_eV": [4.57, 4.79], "mean_tensile_surface_stress_averaged_over_directions_N_per_m": 0.1, "outer_atoms_move_out_from_slab_middle_A": [{"Cu": -1.29}, {"Cu": -1.18}]}, "ground_state": {"method": "r²SCAN+rVV10", "program": "dft", "energy_above_hull_meV_per_atom": 42, "magnetic_order": "none"}, "notes_on_the_results": {"notes": ["Relaxing moves Cu atoms by up to 1.3 Å, so the values are of a face that has rearranged, and may no longer end as it was cut.", "The slab has a gap of 0.18 eV, at whose middle the Fermi level is taken."]}, "run_times": {"this_property": ["The learned potential PET-OMat, first guess at the structure, which DFT may not use (8 atoms): 9 s on 4 vCPUs (Intel Xeon).", "The learned potential PET-OMat, screening and relaxations of candidate slabs, 3 runs (at most 112 atoms): from 46 s (1 face) to 3.2 min (14 faces) on 16 vCPUs, summing to 5.2 min.", "r²SCAN+rVV10 relaxation in a fixed cell, 6 runs (cell with vacuum): from 46 s (24 atoms, 25 k-points, 5 steps) to 5.1 min (48 atoms, 20 k-points, 10 steps) on 16 vCPUs (AMD EPYC), summing to 18 min.", "r²SCAN+rVV10 single point, 8 runs: from 54 s (8 atoms, 1,040 k-points) to 3.0 min (48 atoms, 32 k-points, cell with vacuum) on 16 vCPUs (AMD EPYC), summing to 17 min.", "r²SCAN+rVV10 single point, 2 runs: 1.9 min (8 atoms, 1,100 k-points) and 7.6 min (24 atoms, 64 k-points, cell with vacuum) on 4 vCPUs (Intel Xeon 6975P-C).", "r²SCAN+rVV10 single point with band energies, 2 runs (cell with vacuum): 2.4 min (24 atoms, 100 k-points, bands at 38 k-points) and 3.9 min (48 atoms, 40 k-points, bands at 17 k-points) on 16 vCPUs (AMD EPYC).", "r²SCAN+rVV10 single point (8 atoms, 1,024 k-points): 2.9 min on 4 vCPUs (Intel Xeon 6975P-C).", "Together these used 13 vCPU-hours.", "These runs were for 6 cuts of its faces together."]}}